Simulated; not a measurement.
{"formula": "NaMnCrCl6", "space_group": "P-31c", "property": "effective masses", "method": {"name": "r²SCAN+U without spin–orbit coupling or phonons, as the bare bands' conductivity masses, averaged over each edge's carriers at 300 K", "program": "The DFT code and BoltzTraP2 26.3.1"}, "notes": ["A carrier's mass is the harmonic mean over directions.", "The distance to the next band is the least at one k-point, among the states within 0.1 eV of the edge.", "A density-of-states mass is that of one band with both spins which would hold as many carriers.", "The moments are held in their order, which a real crystal may have lost at 300 K. Another order, even of nearly the same energy, can halve or double a heavy mass.", "These masses can depend strongly on the U, and with the same U two codes differed by a quarter in one of our tests. Real carriers in such a crystal may hop as small polarons, which are left out.", "Coordinates of k are in the reciprocal axes of the conventional cell.", "The remaining notes are on the crystal's structure and ground state.", "In our tests on five chlorides and bromides, the gap in r²SCAN with a U was up to 1.5 eV too narrow.", "r²SCAN+U can choose the wrong magnetic order, or give one to a crystal that really has none."], "caution": "Some of these results are doubtful; see the notes after them.", "values": {"electron_mass_mₑ": 17, "electron_masses_by_direction_mₑ": {"in the ab plane": 16, "along c": 22}, "electron_density_of_states_mass_mₑ": 14, "effective_density_of_conduction_states_at_300_K_per_cm3": 1.3e+21, "conduction_bottom_at": "near k = (0.4, −0.17, 0.33)", "distance_to_the_next_conduction_band_of_its_spin_eV": 0.0, "distance_to_the_conduction_bottom_of_the_other_spin_eV": 1.27, "hole_mass_mₑ": 7.8, "hole_masses_by_direction_mₑ": {"in the ab plane": 6.9, "along c": 10}, "hole_density_of_states_mass_mₑ": 6.1, "effective_density_of_valence_states_at_300_K_per_cm3": 3.8e+20, "valence_top_at": "near k = (0.67, −0.33, 0.33)", "distance_to_the_next_valence_band_of_its_spin_eV": 0.0, "distance_to_the_valence_top_of_the_other_spin_eV": 0.9}, "structure": {"cell": {"a": 6.337, "c": 12.132}, "sites": [["Na", "2b", 0, 0, 0], ["Mn", "2c", "1/3", "2/3", 0.25], ["Cr", "2d", "2/3", "1/3", 0.25], ["Cl", "12i", 0.0206, 0.3707, 0.6372]], "relaxed_in": "r²SCAN+U (U = 1.7 eV on Mn and 1 eV on Cr)", "starting_structure": "a calculated one from the Alexandria database"}, "ground_state": {"method": "r²SCAN+U", "program": "dft", "energy_above_hull_meV_per_atom": 2, "magnetic_order": "ferromagnetic", "kind_of_order_is_decided_in_this_method": false}, "notes_on_the_results": {"notes": ["The remaining notes are on the crystal's structure and ground state.", "The magnetic order is undecided, since the lowest states are too close to rank with confidence."], "on_the_method": {"known_error": "We have no test on magnets or on bands as narrow as its electrons' and holes', whose masses depend strongly on the functional and the U, and whose real carriers often hop as small polarons."}}, "run_times": {"this_property": ["r²SCAN+U single point with band energies, 5 runs (18 atoms, 192 k-points, spin-polarised): from 22 s (bands at 2 k-points) to 1.9 min (bands at 147 k-points) on 16 vCPUs, summing to 5.9 min.", "BoltzTraP2, band interpolation and Boltzmann transport (18 atoms, 8 bands, 135 irreducible k-points): 3 s on 4 vCPUs (AMD EPYC).", "Together these used 95 vCPU-minutes."]}}